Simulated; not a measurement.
{"formula": "LiTl2RuCl6", "space_group": "P-3m1", "property": "band gap", "method": {"name": "HSE06, without phonons or spin–orbit coupling", "program": "dft", "known_error": "In our one test on a magnet of a 4d or 5d metal HSE06's gap was about 2 eV wider than the measured one, and in 44 magnetic insulators of 3d metals it missed by 0.7 eV on average."}, "notes": ["Whether the gap is direct is judged in the zone of the magnetic cell, which is twice as large as the crystal's primitive cell and folds its bands.", "Spin–orbit coupling, which is left out, may narrow this gap.", "In our tests on 202 insulators with thallium, it took 0.15 eV off the gap in the median, and up to 1.0.", "An atomic sphere holds only a third to three quarters of a 4d or 5d ion's spin.", "The remaining notes are on the crystal's structure and ground state.", "The magnetic orders were compared without spin–orbit coupling, which is strong on Ru, and can change which is lowest.", "r²SCAN+rVV10 can choose the wrong magnetic order, or give one to a crystal that really has none."], "caution": "The crystal's structure or ground state is in some doubt; see the notes after the results.", "values": {"band_gap_eV": 1.89, "gap_type": "indirect", "least_direct_gap_eV": 2.05, "band_gap_with_spin_orbit_eV": null, "sizes_of_the_largest_moments_within_atomic_spheres_μB": {"Ru": 0.75}}, "structure": {"cell": {"a": 6.829, "c": 5.883}, "sites": [["Li", "1a", 0, 0, 0], ["Tl", "2d", "1/3", "2/3", 0.2857], ["Ru", "1b", 0, 0, 0.5], ["Cl", "6i", 0.1634, 0.8366, 0.7327]], "relaxed_in": "r²SCAN+rVV10", "starting_structure": "a calculated one, made by putting other elements into a structure from the Materials Project or the Crystallography Open Database and relaxing it with the learned potential PET-OMat"}, "ground_state": {"method": "r²SCAN+rVV10", "program": "dft", "energy_above_hull_meV_per_atom": 8, "band_gap_eV": 0.47, "band_gap_with_spin_orbit_eV": 0.46, "magnetic_order": "antiferromagnetic"}, "notes_on_the_results": {"notes": ["HSE06 with spin–orbit coupling isn't set up here for magnets. The change that the coupling makes in r²SCAN+rVV10 would leave a gap of 1.88 eV, but what it does to this partly filled shell there needn't hold in HSE06.", "The remaining notes are on the crystal's structure and ground state.", "In its magnetic order, a distortion strains the crystal by up to 0.9% and shifts atoms by up to 0.02 Å, which is averaged out in the structure that is given."]}, "run_times": {"this_property": ["HSE06 single point with band energies (20 atoms, 18 k-points, bands at 6 k-points, spin-polarised): 76 s on 16 vCPUs (Intel Xeon)."]}}